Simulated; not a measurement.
{"formula": "RbK5F6", "space_group": "C2/m", "property": "spin–orbit splittings at the band edges", "method": {"name": "r²SCAN with spin–orbit coupling", "program": "dft", "known_error": "In our tests on 11 semiconductors with no atom heavier than tellurium, r²SCAN's split-off energies were typically 5% under the measured ones (in Carrier and Wei, arXiv:cond-mat/0403409), while its gaps are usually too narrow, and its spin splittings have had only one test against measurement (Sakano et al., arXiv:1205.3005)."}, "notes": ["The bands, and so the gap, were made self-consistent with spin–orbit coupling, with no atom moved.", "The crystal has an inversion, which with time reversal keeps every level twofold, so no band's spins are split.", "The remaining notes are on the crystal's structure and ground state.", "The gap of a halide in r²SCAN is typically 25 to 35% too narrow, by our tests."], "values": {"r²SCAN_gap_without_the_coupling_eV": 6.8, "r²SCAN_gap_with_the_coupling_eV": 6.78, "valence_top_at": "Γ", "conduction_bottom_at": "Γ", "valence_spin_splitting_meV": 0, "valence_spin_splitting_coefficient_α_eV_Å": 0, "conduction_spin_splitting_meV": 0, "conduction_spin_splitting_coefficient_α_eV_Å": 0}, "structure": {"cell": {"a": 6.584, "b": 11.402, "c": 6.582, "beta": 109.49}, "sites": [["Rb", "2a", 0, 0, 0], ["K", "2d", 0, 0.5, 0.5], ["K", "4g", 0, 0.3334, 0], ["K", "4h", 0, 0.1663, 0.5], ["F", "4i", 0.2573, 0, 0.7441], ["F", "8j", 0.2438, 0.3285, 0.7461]], "relaxed_in": "r²SCAN", "starting_structure": "a calculated one from the Alexandria database"}, "ground_state": {"method": "r²SCAN", "program": "dft", "energy_above_hull_meV_per_atom": 4, "magnetic_order": "none"}, "notes_on_the_results": {"notes": ["Without the coupling, neither edge is a threefold level that lies clear of the other bands, so no split-off energy is given."]}, "run_times": {"this_property": ["r²SCAN+SOC single point with band energies (12 atoms, 36 k-points, with a search for the band edges over many further k-points): 17 s on 16 vCPUs (Intel Xeon)."]}}